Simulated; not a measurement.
{"formula": "Na3Cr3MoO8", "space_group": "C2/m", "property": "magnetic ground state among collinear orders", "method": {"name": "r²SCAN+U (U = 1 eV on Cr and 2.7 eV on Mo)", "program": "dft", "known_error": "On oxides and halides with a U in our tests, it told rightly whether a magnet has a net moment or is an antiferromagnet in 158 of 184, missed measured ordered moments by 0.3 μB on average, and gave an order to 10 of 11 that really have none. Its competing phases and elements may have used any of our builds. Put on one zero, their energies agreed within 0.13 meV per atom in nine of ten, but about one magnetic run in fifty ended in another state."}, "notes": ["The moments are spins alone, and a site's is that within a sphere whose radius is about 0.4 of its atom's shortest bond. That holds only a third to three quarters of a 4d or 5d ion's spin.", "A label such as Cr1 counts that element's sites, in the structure's order.", "The gap in r²SCAN+U may be too narrow, but a U on Mo or W can also open a gap in a crystal that is really a metal."], "caution": "Some of these results are doubtful; see the notes after them.", "values": {"magnetic_order": "antiferromagnetic", "kind_of_order_is_decided_in_this_method": true, "net_moment_μB_per_formula_unit": 0.0, "site_moments_μB": {"Cr1": [2.46, -2.46], "Cr2": [2.44, -2.44], "Mo": [1.08, -1.08], "O1": [0.04, -0.04]}, "list_of_orders": [{"order": "the ground state's order (spins opposed in all of the Cr1–Mo pairs at 2.98 Å, all of the Cr2–Cr2 pairs at 2.98 Å, none of the Cr1–Mo pairs at 5.27 Å and none at 5.66 Å)", "energy_meV_per_magnetic_atom": -14.8}, {"order": "spins opposed in all of the Cr1–Mo pairs at 2.98 Å, all of the Cr2–Cr2 pairs at 2.98 Å, none of the Cr1–Mo pairs at 5.27 Å and all at 5.66 Å", "energy_meV_per_magnetic_atom": -14.7}, {"order": "spins opposed in all of the Cr1–Mo pairs at 2.98 Å, all of the Cr2–Cr2 pairs at 2.98 Å, all of the Cr1–Mo pairs at 5.27 Å and none at 5.66 Å", "energy_meV_per_magnetic_atom": -12.7}, {"order": "Cr opposed to Mo (spins opposed in all of the Cr1–Mo pairs at 2.98 Å, none of the Cr2–Cr2 pairs at 2.98 Å, all of the Cr1–Mo pairs at 5.27 Å and all at 5.66 Å)", "energy_meV_per_magnetic_atom": -11.5}, {"order": "parallel spins", "energy_meV_per_magnetic_atom": 0}]}, "structure": {"cell": {"a": 10.462, "b": 5.945, "c": 6.432, "beta": 122.82}, "sites": [["Na", "2a", 0, 0, 0], ["Na", "4e", 0.25, 0.25, 0], ["Cr", "2d", 0, 0.5, 0.5], ["Cr", "4f", 0.25, 0.25, 0.5], ["Mo", "2c", 0, 0, 0.5], ["O", "4i", 0.2366, 0, 0.6964], ["O", "4i", 0.2699, 0, 0.3049], ["O", "8j", 0.0199, 0.2489, 0.3072]], "relaxed_in": "r²SCAN+U (U = 1 eV on Cr and 2.7 eV on Mo)", "starting_structure": "a calculated one from the Alexandria database"}, "ground_state": {"method": "r²SCAN+U", "program": "dft", "energy_above_hull_meV_per_atom": 52}, "notes_on_the_results": {"notes": ["By their coarse meshes of k-points, the list's energies can be several meV off.", "Spins are opposed in all of the Cr1–Mo pairs at 2.97 Å and in all of the Cr2–Cr2 pairs at 2.97 Å. The spins form (010) layers 1.5 Å apart, two up and two down.", "This is the lowest state found from 20 collinear starts. The list's distances and energies, per Cr or Mo atom, are from rougher runs with fewer k-points, on the structure relaxed from parallel spins. With the two compared states relaxed and with the full k-points, this state lies 21 meV per Cr or Mo atom below parallel spins. In rougher runs, whose k-points may differ, another magnetic order lies only 2.3 meV per Cr or Mo atom above the one that is given, and has a gap in r²SCAN+U that is about 0.4 eV narrower. The list leaves out further states, from −12.5 up.", "In its magnetic order, a distortion shifts atoms by up to 0.02 Å, which is averaged out in the structure that is given.", "The electrons with a U may settle in several states, and this is the lowest that a search found in this cell."]}}